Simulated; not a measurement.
{"formula": "TlAcSn2Cl8", "space_group": "P-1", "property": "relaxed structure and formation energy", "method": {"name": "r²SCAN+rVV10", "program": "our DFT code", "known_error": "On compounds with a large volume per atom in our tests, it missed measured formation enthalpies by 0.06 eV per atom and volumes by 1.7% on average."}, "notes": ["The values with spin–orbit coupling rest on a further run, with no atom moved. All the others leave it out. In our tests on six compounds, our DFT code and VASP differed by 0.01 eV per atom on average in the coupling's effect on the formation energy.", "The hull is built from a list of measured and predicted phases of these elements, in the same method. Most of those were relaxed by a learned potential and then loosely by DFT, which in a few left the potential's cell as it was.", "Without spin–orbit coupling, which lowers free atoms of Tl, Pb, Bi and Po, the cohesive energy is too high.", "A label such as Cl1 counts that element's sites, in the structure's order.", "The formation energy is relative to hcp Tl, fcc Ac, grey Sn and Cl₂ molecules.", "Our list of phases has no other structure of this formula, so none was compared.", "Actinium has no stable isotope, so this crystal is radioactive.", "Without spin–orbit coupling, the gap in r²SCAN+rVV10 of a halide of Tl or Pb is typically about 10% too narrow.", "With spin–orbit coupling a gap in r²SCAN+rVV10 is usually too narrow, so it needn't be nearer the real one than the gap without."], "caution": "Some of these results are doubtful; see the notes after them.", "values": {"formation_energy_eV_per_atom": -1.745, "energy_above_hull_meV_per_atom": 68, "cohesive_energy_eV_per_atom": 3.71, "band_gap_eV": 3.07, "gap_is_direct": false, "least_direct_gap_eV": 3.25, "density_g_per_cm3": 4.83, "volume_Å3_per_atom": 27.3, "magnetic_order": "none", "formation_energy_with_spin_orbit_eV_per_atom": -1.724, "band_gap_with_spin_orbit_eV": 2.93, "least_direct_gap_with_spin_orbit_eV": 3.11, "dimensions_of_bonding": 3, "is_polar": false, "nearest_neighbours_Å": {"Sn–Cl": 2.54, "Ac–Cl": 2.88, "Tl–Cl": 3.17}, "neighbours": {"Tl": "10 Cl at 3.17 to 3.75 Å and 2 Sn at 3.54 Å", "Ac": "8 Cl at 2.88 to 3.31 Å [2 more Cl at 3.92 Å]", "Sn": "6 Cl (4 at 2.54 to 2.90 and 2 at 3.29 to 3.41 Å) and 1 Tl at 3.54 Å [2 more Cl at 3.76 to 3.84 Å]", "Cl1": "1 Ac at 2.88 Å, 1 Sn at 2.90 Å and 2 Tl at 3.17 and 3.75 Å", "Cl2 and Cl4": "1 Sn at 2.57 to 2.68 Å, 1 Ac at 2.97 to 3.12 Å and 1 Tl at 3.36 to 3.75 Å", "Cl3": "2 Sn at 2.54 and 3.29 Å, 1 Ac at 3.31 Å and 1 Tl at 3.51 Å"}, "lowest_mixture_of_other_formulas": [{"formula": "TlSn2Cl5", "space_group": "I4/mcm", "share_of_atoms": 0.667, "formation_energy_eV_per_atom": -1.239, "structure_is_by_analogy": true}, {"formula": "AcCl3", "space_group": "P6_3/m", "share_of_atoms": 0.333, "formation_energy_eV_per_atom": -2.962, "structure_is_from": "the Materials Project"}], "energy_above_that_mixture_meV_per_atom": 68}, "structure": {"cell": {"a": 6.044, "b": 7.24, "c": 9.428, "alpha": 60.4, "beta": 66.94, "gamma": 84.47}, "sites": [["Tl", "1a", 0, 0, 0], ["Ac", "1b", 0, 0, 0.5], ["Sn", "2i", 0.5522, 0.5589, 0.2194], ["Cl", "2i", 0.3222, 0.9319, 0.2144], ["Cl", "2i", 0.3005, 0.826, 0.7133], ["Cl", "2i", 0.2462, 0.3523, 0.5398], ["Cl", "2i", 0.2072, 0.4546, 0.1681]], "relaxed_in": "r²SCAN+rVV10", "before_relaxation": {"source": "a calculated one from the Alexandria database", "space_group": "P-1", "cell": {"a": 6.617, "b": 6.999, "c": 9.278, "alpha": 87.12, "beta": 87.07, "gamma": 88.76}, "sites": [["Tl", "1a", 0, 0, 0], ["Ac", "1b", 0, 0, 0.5], ["Sn", "2i", 0.4991, 0.4924, 0.2418], ["Cl", "2i", 0.2228, 0.812, 0.2701], ["Cl", "2i", 0.2581, 0.8535, 0.724], ["Cl", "2i", 0.2623, 0.332, 0.4635], ["Cl", "2i", 0.2848, 0.3553, 0.0507]]}}, "notes_on_the_results": {"notes": ["DFT reaches this structure both by itself and after a learned potential has taken the relaxation's first steps. No distortion of lower symmetry was looked for, except any that an order of spins or orbitals brings, so the crystal may be unstable against one.", "The crystal's relaxation moved far from the starting structure.", "Through its 10 Cl, Tl shares faces with 2 Ac, edges with 2 Tl and 6 Sn, and corners with 4 Ac and 2 Sn. Through its 8 Cl, Ac shares faces with 2 Tl, edges with 2 Sn, and corners with 4 Tl and 8 Sn. Through its 6 Cl, Sn shares edges with 3 Tl, 1 Ac and 2 Sn, and corners with 1 Tl and 4 Ac.", "No moments survive from a start with parallel spins.", "The band gap is indirect, from the zone-boundary point k = (0.5, 0, 0.5) to a point near k = (0.35, −0.3, 0.05). The least direct gap lies at a point near k = (0.39, −0.13, 0.27). Here k is in the reciprocal axes of the conventional cell."]}, "run_times": {"relaxation_and_ground_state": ["The learned potential PET-MAD, first guess at the structure, which DFT may not use (12 atoms): 21 s on 4 vCPUs (AMD EPYC).", "Our DFT code, r²SCAN+rVV10 single point, 2 runs (12 atoms, 24 k-points, spin-polarised): 41 to 92 s each on 16 vCPUs (Intel Xeon).", "Our DFT code, r²SCAN+rVV10 single point (12 atoms, 36 k-points): 18 s on 4 vCPUs (AMD EPYC).", "Our DFT code, r²SCAN+rVV10 relaxation, unconverged (12 atoms, 24 k-points, 30 steps): 2.8 min on 16 vCPUs (AMD EPYC).", "Our DFT code, r²SCAN+rVV10 relaxation, 5 runs (12 atoms): from 19 s (120 k-points, 2 steps) to 5.3 min (18 k-points, 41 steps) on 16 vCPUs, summing to 7.4 min.", "Our DFT code, r²SCAN+rVV10 single point with band energies, 4 runs (12 atoms, 36 k-points): from 7 s (bands at 30 k-points) to 18 s (bands at 68 k-points) on 16 vCPUs, summing to 44 s.", "Our DFT code, r²SCAN+rVV10+SOC single point with band energies, 2 runs (12 atoms, 36 k-points): 36 s (bands at 14 k-points) and 7.0 min (with a search for the band edges over many further k-points) on 16 vCPUs (AMD EPYC).", "Together these used 5.6 vCPU-hours."]}}